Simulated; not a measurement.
{"material": "amorphous Si₆₄Ca₃₆ oxynitride with 44% N", "family": "silicate glasses and oxynitrides", "design": {"base": "Si", "second": "Ca", "second_percent": 36, "third": null, "third_percent": 0, "fourth": null, "fourth_percent": 0, "nitrogen": 44}, "nominal_atomic_percent": {"Ca": 15.36, "N": 25.23, "O": 32.11, "Si": 27.3}, "method": "One cell of this glass, which learned potentials quenched from the melt and DFT then relaxed. One cell's values scatter about the glass's. Springs kept the hot anions from pairing. So fast a quench leaves more disorder than a real glass has, and the composition may really crystallise or unmix. VASP then calculated the cells in r²SCAN+rVV10 at one k-point, without spin. A cell counts as relaxed if no force is over 0.15 eV/Å. A learned potential proposes how the ions follow a strain or a field, and directions in which it slides are pinned. That can leave one cell's modulus a fifth too high. The moduli are Voigt's averages, an upper bound. Neighbours are counted within 1.32 times the cation's usual distance to its three nearest anions, and their means are over the cations. The mean bond length averages each kind of bond's median. The formation energy is from the elements' crystals and molecules, whose runs had their own cutoff and k-meshes, with no correction. The electrons' responses are plain r²SCAN's. The spectrum is of independent electrons on a finer mesh, with the empty bands raised by HSE06's shift. Tauc's line is fitted where α is 30,000 to 200,000 per cm, and no gap is given where it ends well below the cells' lowest transitions. The index is at 633 nm, from ε∞ in a finite field, with that spectrum's dispersion.", "check_against_measurements": {"summary": "Against measurements on dense films and bulk glasses of oxides and oxynitrides, this method's mean error, and its root-mean-square error in a change, were: density 1% low and 5% (45 cases); Young's modulus 18% low and 21% (29 cases); index 1% high and 3% (34 cases); dielectric constant κ 3% low and 37% (76 cases); Tauc gap 13% low and 23% (31 cases, and 1 with no value). Over amorphous materials of all sorts, they were 1% high and 2% for 50 bond lengths, and 1% high and 13% for 53 coordination numbers. No formation energy or thermal conductivity was compared.", "properties": {"density": {"bar": "met", "least_change_taken_as_resolved": "12%"}, "Young's modulus": {"bar": "missed, with an error in a change of 21% (23% among films), against a bar of 11% and 64% for predicting no change", "least_change_taken_as_resolved": "26%"}, "refractive index": {"bar": "missed, with an error in a change of 4.1% among films, against a bar of 3.5% and 19% for predicting no change", "least_change_taken_as_resolved": "7%"}, "dielectric constant κ": {"bar": "missed, with an error in a change of 37% (45% among films), against a bar of 15% and 90% for predicting no change", "least_change_taken_as_resolved": "45%"}, "Tauc gap": {"bar": "missed, with an error in a change of 23%, against a bar of 9% and 39% for predicting no change", "least_change_taken_as_resolved": "26%"}, "mean bond length": {"bar": "missed, with an error in a change of 2.7% among films, against a bar of 2% and 22% for predicting no change", "least_change_taken_as_resolved": "4%"}, "mean coordination number": {"bar": "missed, with an error in a change of 13% (15% among films), against a bar of 10% and 69% for predicting no change", "least_change_taken_as_resolved": "17%"}}}, "atoms_in_the_cell": {"Ca": 16, "N": 26, "O": 33, "Si": 28}, "density_g_per_cm3": 2.875, "youngs_modulus_gpa": 117.28, "mean_coordination": 4.727, "mean_bond_length_angstrom": 2.033, "formation_energy_ev_per_atom": -2.294, "static_dielectric_constant": 9.511, "refractive_index": 1.806, "tauc_gap_ev": 5.296, "bulk_modulus_gpa": 93.227, "shear_modulus_gpa": 45.446, "electronic_dielectric_constant": 3.183, "hse06_gap_between_levels_at_gamma_ev": 4.579, "failures": [], "structure_from_the_learned_potential": {"cubic_cell_side_angstrom": 11.033, "positions_angstrom": {"Ca": [[7.759, 9.795, 7.862], [8.898, 9.439, 10.824], [7.537, 1.73, 10.782], [0.593, 9.881, 7.378], [3.075, 7.231, 1.05], [10.338, 4.277, 8.475], [8.452, 3.053, 5.922], [1.381, 0.92, 2.084], [4.305, 0.904, 7.881], [1.055, 2.024, 6.003], [6.54, 4.477, 9.031], [2.575, 10.108, 10.526], [4.206, 2.355, 10.895], [6.519, 3.874, 2.223], [9.538, 5.7, 0.204], [3.416, 4.516, 5.008]], "N": [[4.273, 10.34, 4.424], [1.727, 9.062, 5.169], [1.497, 6.173, 5.386], [1.261, 7.179, 2.518], [7.84, 5.651, 5.102], [8.178, 5.789, 2.247], [5.321, 5.358, 6.611], [0.596, 4.151, 0.781], [6.148, 8.06, 4.822], [4.679, 8.895, 0.24], [9.982, 8.246, 9.04], [7.889, 1.348, 2.163], [1.976, 4.583, 3.258], [5.632, 9.924, 6.82], [1.51, 0.399, 4.31], [3.518, 7.764, 6.845], [1.726, 3.573, 9.304], [0.652, 6.182, 9.95], [9.743, 7.872, 1.342], [0.024, 1.503, 8.115], [5.907, 10.173, 2.335], [10.423, 5.648, 4.173], [0.415, 1.465, 10.926], [10.178, 10.044, 5.277], [8.257, 7.847, 6.804], [7.24, 10.829, 4.617]], "O": [[3.549, 7.114, 4.327], [10.42, 6.288, 7.124], [4.495, 3.121, 8.747], [6.392, 3.347, 5.153], [4.269, 9.773, 8.913], [8.537, 7.944, 3.87], [1.616, 8.726, 8.946], [0.278, 9.711, 2.666], [8.579, 5.826, 8.895], [10.458, 2.261, 2.183], [2.839, 5.038, 0.46], [5.447, 5.463, 3.922], [10.766, 3.951, 6.232], [5.432, 0.523, 10.304], [0.927, 8.618, 0.273], [5.026, 7.469, 2.341], [3.36, 5.463, 8.369], [9.404, 1.447, 4.473], [6.913, 9.444, 9.827], [7.282, 8.214, 1.335], [2.839, 2.643, 1.613], [8.798, 0.354, 9.374], [5.333, 1.367, 3.023], [8.64, 3.605, 3.542], [2.78, 3.262, 6.755], [2.545, 1.015, 9.362], [8.534, 2.783, 8.222], [3.261, 10.888, 1.745], [2.653, 0.087, 6.676], [9.291, 3.326, 10.953], [6.212, 3.514, 0.058], [5.333, 7.433, 8.39], [8.709, 0.672, 6.784]], "Si": [[5.429, 9.923, 10.156], [5.095, 7.094, 3.921], [9.365, 1.348, 8.243], [10.651, 2.757, 0.581], [8.842, 5.259, 3.696], [3.121, 3.829, 8.233], [9.089, 2.119, 3.01], [9.206, 7.091, 7.986], [2.085, 4.042, 1.709], [8.893, 0.038, 5.228], [1.13, 1.811, 9.439], [4.395, 6.401, 7.502], [4.674, 8.797, 7.643], [0.502, 10.003, 4.295], [0.249, 8.271, 1.793], [6.777, 0.445, 3.035], [1.478, 4.852, 10.48], [10.981, 5.519, 5.809], [5.745, 8.719, 1.507], [6.282, 4.925, 5.336], [2.709, 10.553, 5.164], [2.477, 7.583, 5.5], [0.504, 7.852, 9.718], [8.432, 7.479, 2.287], [5.824, 9.786, 5.155], [7.774, 7.432, 5.274], [1.034, 5.944, 3.6], [4.439, 10.979, 2.797]]}}, "structure_relaxed_by_dft": {"cubic_cell_side_angstrom": 11.025, "positions_angstrom": {"Ca": [[7.77, 9.785, 7.867], [8.884, 9.438, 10.813], [7.536, 1.738, 10.769], [0.609, 9.902, 7.37], [3.069, 7.234, 1.04], [10.316, 4.265, 8.478], [8.453, 3.044, 5.921], [1.381, 0.918, 2.079], [4.331, 0.904, 7.884], [1.053, 2.026, 5.998], [6.532, 4.473, 9.045], [2.567, 10.113, 10.506], [4.209, 2.334, 10.896], [6.493, 3.85, 2.241], [9.541, 5.691, 0.209], [3.411, 4.514, 5.005]], "N": [[4.277, 10.341, 4.413], [1.73, 9.062, 5.169], [1.487, 6.171, 5.387], [1.262, 7.172, 2.504], [7.831, 5.641, 5.097], [8.173, 5.781, 2.238], [5.309, 5.338, 6.611], [0.599, 4.156, 0.777], [6.139, 8.053, 4.817], [4.667, 8.884, 0.233], [9.962, 8.25, 9.032], [7.91, 1.327, 2.154], [1.985, 4.59, 3.251], [5.64, 9.915, 6.821], [1.511, 0.4, 4.308], [3.52, 7.757, 6.844], [1.716, 3.573, 9.291], [0.641, 6.185, 9.944], [9.731, 7.875, 1.336], [0.022, 1.497, 8.109], [5.904, 10.171, 2.315], [10.414, 5.638, 4.169], [0.419, 1.465, 10.917], [10.172, 10.036, 5.289], [8.247, 7.841, 6.795], [7.239, 10.815, 4.609]], "O": [[3.54, 7.095, 4.335], [10.408, 6.275, 7.13], [4.487, 3.116, 8.753], [6.392, 3.331, 5.15], [4.255, 9.767, 8.904], [8.53, 7.934, 3.862], [1.603, 8.734, 8.935], [0.277, 9.707, 2.665], [8.574, 5.823, 8.896], [10.47, 2.268, 2.189], [2.846, 5.038, 0.453], [5.437, 5.451, 3.922], [10.738, 3.941, 6.234], [5.443, 0.522, 10.276], [0.925, 8.617, 0.268], [5.008, 7.469, 2.34], [3.357, 5.46, 8.375], [9.407, 1.447, 4.478], [6.904, 9.42, 9.814], [7.272, 8.205, 1.325], [2.836, 2.639, 1.607], [8.785, 0.353, 9.376], [5.343, 1.378, 3.005], [8.627, 3.594, 3.535], [2.772, 3.27, 6.749], [2.551, 1.02, 9.347], [8.512, 2.778, 8.226], [3.262, 10.893, 1.731], [2.672, 0.096, 6.672], [9.29, 3.329, 10.936], [6.199, 3.503, 0.076], [5.337, 7.423, 8.389], [8.694, 0.675, 6.786]], "Si": [[5.42, 9.908, 10.142], [5.086, 7.088, 3.919], [9.356, 1.345, 8.241], [10.649, 2.759, 0.582], [8.832, 5.249, 3.689], [3.113, 3.824, 8.233], [9.097, 2.112, 3.01], [9.194, 7.087, 7.98], [2.087, 4.044, 1.704], [8.884, 0.036, 5.227], [1.132, 1.813, 9.429], [4.394, 6.393, 7.501], [4.676, 8.791, 7.639], [0.499, 10.0, 4.3], [0.246, 8.27, 1.792], [6.787, 0.437, 3.024], [1.476, 4.857, 10.467], [10.966, 5.512, 5.807], [5.737, 8.71, 1.499], [6.275, 4.912, 5.336], [2.717, 10.552, 5.158], [2.469, 7.579, 5.505], [0.491, 7.853, 9.708], [8.419, 7.47, 2.278], [5.823, 9.782, 5.154], [7.763, 7.422, 5.266], [1.032, 5.943, 3.596], [4.442, 10.979, 2.787]]}}, "run_times": ["melt and quench on the learned potential PET-MAD-S 1.6 (with VASP's single points, to correct its pressure), 6 runs (96 to 103 atoms): 6,271 to 9,327 s each on 4 vCPUs (AMD EPYC).", "r²SCAN+rVV10 relaxation in VASP, 6 runs (96 to 103 atoms): 266 to 814 s each on 16 vCPUs (AMD EPYC, Intel Xeon).", "r²SCAN response to a field in VASP, 4 runs (101 to 103 atoms): 828 to 2,192 s each on 16 vCPUs (AMD EPYC, Intel Xeon).", "r²SCAN+rVV10 force constants in VASP, 4 runs (101 to 103 atoms): 607 to 811 s each on 16 vCPUs (AMD EPYC).", "r²SCAN+rVV10 elastic constants in VASP, 6 runs (96 to 103 atoms): 601 to 1,449 s each on 16 vCPUs (AMD EPYC, Intel Xeon).", "HSE06 levels in VASP, 4 runs (101 to 103 atoms): 180 to 328 s each on 16 vCPUs (AMD EPYC, Intel Xeon).", "r²SCAN optical spectrum in VASP, 4 runs (101 to 103 atoms): 601 to 1,071 s each on 16 vCPUs (AMD EPYC, Intel Xeon)."]}